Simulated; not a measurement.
{"formula": "HfZrON2", "space_group": "I4mm", "property": "electronic permittivity and Born charges", "method": {"name": "HSE06 perturbation theory, with the ions held, on the structure from r²SCAN", "program": "dft", "known_error": "In our tests of HSE06 on 19 crystals without moments, the electronic permittivity was typically 2% from the measured one, and at worst 35% too low."}, "notes": ["The indices and the reflectance, at normal incidence, hold well below the gap and above the vibrations, and the polarisability is by Clausius and Mossotti's relation. A single permittivity is a mean over directions, and the single index and the reflectance follow from the mean electronic permittivity. The principal indices are listed lowest first, and the birefringence is their spread.", "Tensors have x along a and y in the plane of a and b, and a Born tensor is that of the atom at its site's listed position, with a row for each direction of the field.", "The structure's stability wasn't tested in HSE06.", "The values leave out spin–orbit coupling.", "The remaining notes are on the crystal's structure and ground state.", "The gap in r²SCAN is typically 20 to 30% too narrow, by our tests."], "structure": {"cell": {"a": 4.001, "c": 10.955}, "sites": [["Hf", "2a", 0, 0, 0], ["Zr", "2a", 0, 0, 0.3565], ["O", "2a", 0, 0, 0.1773], ["N", "4b", 0, 0.5, 0.4302]], "relaxed_in": "r²SCAN", "starting_structure": "a calculated one from the Open Quantum Materials Database"}, "values": {"electronic_permittivity": 4.73, "refractive_index": 2.18, "principal_refractive_indices": [1.949, 2.28, 2.28], "birefringence": 0.33, "reflectance_below_the_gap": 0.137, "electronic_polarisability_Å3_per_formula_unit": 11.6, "electronic_permittivity_tensor": [[5.2, 0, 0], [0, 5.2, 0], [0, 0, 3.8]], "born_charges_e": [{"site": "Hf", "mean": 4.53, "tensor": [[4.79, 0, 0], [0, 4.79, 0], [0, 0, 4.02]]}, {"site": "Zr", "mean": 4.77, "tensor": [[5.09, 0, 0], [0, 5.09, 0], [0, 0, 4.14]]}, {"site": "O", "mean": -2.34, "tensor": [[-0.8, 0, 0], [0, -0.8, 0], [0, 0, -5.42]]}, {"site": "N", "mean": -3.48, "tensor": [[-4.49, 0, 0], [0, -4.58, 0], [0, 0, -1.37]]}]}, "ground_state": {"method": "r²SCAN", "program": "dft", "energy_above_hull_meV_per_atom": 50, "magnetic_order": "none"}, "notes_on_the_results": {"notes": ["The remaining notes are on the crystal's structure and ground state.", "The crystal's relaxation began in space group Cm with 5 atoms in the primitive cell, and ended within 0.03 Å of the higher symmetry of space group I4mm."]}, "run_times": {"this_property": ["HSE06 single point (5 atoms, 75 k-points): 11 s on 16 vCPUs (Intel Xeon).", "HSE06 DFPT permittivity and Born charges with their ground state (5 atoms, 75 k-points, further k-points of its own for the field's response): 36 s on 16 vCPUs (AMD EPYC).", "Together these used 13 vCPU-minutes."]}}